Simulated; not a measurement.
{"formula": "Ca2Ni3CuSi4", "space_group": "P-4m2", "property": "optical response and colour of a metal", "method": {"name": "r²SCAN", "program": "dft", "known_error": "In our tests on 21 metals, its reflectance near 633 nm missed the measured one by 4 percentage points in the median, but by 19 to 28 in copper, TiN and AuAl₂, and in an earlier test by 38 in VN."}, "notes": ["The spectrum is that of independent particles, without local fields or spin–orbit coupling. The free electrons' damping isn't calculated, but taken as 0.1 eV. The transitions between bands are smeared by 0.1 eV, and their lifetimes, which would smooth peaks and dips, are left out.", "A reflectance is a flat surface's at normal incidence, and the colour is that of its mirror reflection in daylight. They and ε are means over polarisations. The film is free-standing and has that mean ε, and the sunlight is AM1.5G. The sphere is far smaller than the wavelength, and a value for a range is a mean over photon energy.", "The lowest plasmon is taken as the first energy at which ε₁ rises through zero with an ε₂ under 2, or under 5 if that zero is sharp. The strongest peak of energy loss can lie far higher. Over 8 eV ε₁ often grazes zero, so the plasmon can be many eV wide, and another zero could have counted. Its energy hasn't been tested against measurement."], "structure": {"cell": {"a": 3.973, "c": 9.596}, "sites": [["Ca", "2g", 0, 0.5, 0.2514], ["Ni", "1a", 0, 0, 0], ["Ni", "2g", 0, 0.5, 0.6248], ["Cu", "1b", 0.5, 0.5, 0], ["Si", "1c", 0.5, 0.5, 0.5], ["Si", "1d", 0, 0, 0.5], ["Si", "2g", 0, 0.5, 0.869]], "relaxed_in": "r²SCAN", "starting_structure": "a calculated one from the Alexandria database"}, "values": {"unscreened_plasma_energy_of_free_electrons_eV": 5.14, "least_unscreened_plasma_energy_over_polarisations_eV": 3.73, "polarisation_of_plasmon_and_onset": "across c", "lowest_plasmon_eV": 16.4, "interband_onset_eV": null, "reflectance_percent": {"450 nm": 46, "550 nm": 55, "633 nm": 60, "650 nm": 60}, "permittivity_at_633_nm": {"ε1": -6.2, "ε2": 11}, "interband_ε2": {"0.5 eV": 89, "0.75 eV": 45, "1 eV": 30, "1.25 eV": 18, "1.5 eV": 14, "2 eV": 11, "3 eV": 7.3, "5 eV": 7.5}, "plasmonic_quality_−ε1/ε2_at_633_nm": 0.55, "colour_CIELAB": {"L*": 79, "a*": 2, "b*": 10, "C*": 10}, "sunlight_absorbed_by_an_opaque_piece_percent": 34, "daylight_through_a_10_nm_film_percent": 41, "width_of_hyperbolic_range_eV": 0.0, "absorption_of_a_small_sphere_in_water_um2_per_um3": {"400 to 700 nm": 29, "700 to 1350 nm": 5.2}, "mean_interband_ε2_from_800_to_2500_nm": 34}, "ground_state": {"method": "r²SCAN", "program": "dft", "energy_above_hull_meV_per_atom": 29, "magnetic_order": "none"}, "notes_on_the_results": {"notes": ["The free electrons' plasma energy is 5.14 eV (5.7 across c and 3.7 along c). The plasmon is given for light polarised across c, where the crystal conducts best. That polarisation's ε₁ first rises through zero at 3.48 eV, but with an ε₂ of 7.0 that is too damped to count as a plasmon. The lowest zero that is sharp, or has little loss, is the plasmon at 16.40 eV.", "Up to 8 eV, the mean ε₂ of the transitions between bands has a local peak of 8.0 at 5.2 eV. For light polarised across c, the ε₂ of the transitions between bands is already over 1 at 0.3 eV, the lowest energy that is looked at, so no onset is given. A clear window, in which it stays under 1 just above the plasmon, is looked for only where the plasmon lies under 5 eV.", "At 633 nm, by axis, ε is −4.3 + 13i across c and −9.8 + 8.1i along c. Depending on the polarisation, it reflects 54% across c and 70% along c, a contrast of 16 points.", "The absorption of a small sphere of it in water has no strong, clear peak between 0.5 and 5 eV. The sphere's plasmon needs ε₁ near −3.5 and a small ε₂.", "From 4.55 eV to 5.48 eV, ε₁ is negative for one polarisation and positive for another, and that is the widest of several such stretches. But to count as hyperbolic it has to be larger in size than ε₂ in both, and no such range is 0.05 eV wide. Within that stretch it comes nearest at 5.18 eV, where ε is 1.3 + 8.2i across c and −1.1 + 7.3i along c."]}, "run_times": {"this_property": ["r²SCAN single point with independent-particle optics (10 atoms, 384 k-points, 192-point k-mesh for the optics, 130 bands, k·p interpolation between the k-points): 95 s on 4 vCPUs (AMD EPYC)."]}}